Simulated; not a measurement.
{"what": "The passage of one H atom through graphene with a six-atom hole (one ring) whose 6 rim atoms each carry one H.", "series": ["Non-metal atoms through graphene with a six-atom hole (one ring) whose 6 rim atoms each carry one H (the atom changes)", "H atoms through openings in graphene (the opening changes)", "H atoms through sheets with a six-atom hole (one ring) whose 6 rim atoms each carry one H (the sheet changes)"], "method": "Plane-wave PAW DFT in VASP 6.6.1, with Gaussian smearing of 0.05 eV, and a correction of the energy for the cell's dipole. Structures, and every value that names no other method, are from r²SCAN+rVV10 on a shifted 2×2 k-mesh, at its own lattice constant. Structures, paths and vibrations are on quicker settings (450 eV, coarser grids and softer datasets), and the values under energies are single points at 500 eV. At each minimum and top the next lower total moment was tried too. So was the next higher, if the free guest and the empty sheet have that much, if moments were opposed, or if the gap for turning a spin was under 1.2 eV. Where a low-lying state had two or more unpaired electrons on separate atoms, one start with those opposed was tried as well. The values of HSE06+D3(BJ), rev-vdW-DF2, RPBE+D3(0) are single points at those structures, from r²SCAN+rVV10's lowest spin state and any of another total within 0.4 eV, and not their own minima or saddles. D3 is added by the library dftd3, with no three-body term. Each value under energies includes the change that r²SCAN+rVV10 gave on a shifted 4×4 k-mesh. The periodic cell is neutral, with one guest, and the sheet free-standing, with no substrate or field. Spin is collinear, with no spin–orbit coupling. Energies are static, with no zero-point or thermal terms, except where they say so.", "search": "The learned potential PET-MAD-S 1.6 proposed the structures: it dropped the atom on up to ten spots of each face (or of one, where they're alike) and put it at 16 random places in the sheet, all within 3.4 Å of the defect's middle, and relaxed 3 ways through, of which 1 had its minima relaxed in DFT. The minima and tops given here were then relaxed in r²SCAN+rVV10, with every atom free and the cell fixed, by our own optimiser. A hop's images were roughly relaxed across it, each with a spring to its proposed place, and its saddle was then converged with no spring. A saddle's order was tested only in the guest's own vibrations. The atom was also dropped into the widest channel in r²SCAN+rVV10 itself, and straight over the potential's best landing if that lay within the sheet and no other drop had reached it. The potential disfavours an unbonded atom, so DFT also tried it in the widest straight channel, which promised no lower way. The path is the lowest over all those hops, which may be joined through copies by symmetry. Hops that looked far lower than the highest weren't climbed. No path was tried on which the atom stays behind in place of one of the sheet's, or carries one away, so a lower route may exist.", "lab_check": "This kind missed its only measured barrier: r²SCAN+rVV10 gives 4.2 eV for H through flat graphene, four times the 1.0 eV that one lab infers for it (Sun et al., arXiv:1912.09220), perhaps of another process. H's binding to graphene is within 3% of a value inferred from its lifetime on graphite, and Si's bond in graphene's vacancy within 4% of its imaged length. Six of seven observed sites or moments are right. The exception is H on h-BN, which is seen on B in a thin film, and here rests unbonded. Nothing is checked for the chalcogenides, or for a barrier at a defect.", "known_errors": "The search can miss a lower path or minimum. Two random cases that were searched again, harder and from another seed, gave the same within 1 meV, which is too few to say how often. The cell's size is still untested for atoms. The other functionals are at the main one's lattice constant, so part of their spread is strain. In graphene and h-BN, RPBE gains about 0.8 eV for each Å by which the sheet's bonds lengthen in all, which can be most of a low barrier, and rev-vdW-DF2 a third of that. ", "definitions": "A minimum counts if the guest has pulled none of the sheet's atoms from its place and lies within 4.2 Å of the defect's axis, or else only where no other was found. A landing is the lowest such one that an atom dropped from that side relaxed into, which can lie within the sheet, or any lower one on the paths at over 0.5 Å from the middle on that side, if the way from there has the same top. A barrier is the path's top over that landing, so it leaves out the energy to get away again afterwards. The binding energy is the free atom's and the empty sheet's, less that of the deepest minimum that counts, which needn't lie on the path. A height is over the sheet's middle plane, as that lies about the atom. ", "empty_sheet": {"cell": "C66H6", "lattice_constant_A": 2.456, "faces_are_alike": true, "widest_straight_channel_radius_to_the_nuclei_A": 1.81, "buckling_A": 0.01, "cell_moment_muB": 0, "about": "It was relaxed from the lowest form that an earlier search, in our DFT code, had found from starts near the plain cut. One whose atoms have hopped to other sites could be lower.", "largest_move_as_the_opening_relaxed_A": 0.12}, "free_atom_moment_muB": {"r²SCAN+rVV10": 1.0, "HSE06+D3(BJ)": 1.0, "rev-vdW-DF2": 1.0, "RPBE+D3(0)": 1.0}, "outcome": "The guest is one of the sheet's own elements, so it can fill an empty site, or change places with one of the sheet's atoms. Only its own passage was searched, and such an exchange may be far easier, so no rate is given. On this very path the guest pushes a like atom out of the lower face, and the highest point that was calculated before that lies only 0.0 eV over the landing, in r²SCAN+rVV10 on the quicker settings. So the element probably gets through far more easily than the barrier suggests, which is only that for the same atom to come out.", "energies": {"barrier_from_above_eV": {"r²SCAN+rVV10": 2.1, "HSE06+D3(BJ)": 2.14, "rev-vdW-DF2": 2.15, "RPBE+D3(0)": 2.11}, "binding_energy_eV": {"r²SCAN+rVV10": 2.03, "HSE06+D3(BJ)": 1.96, "rev-vdW-DF2": 2.04, "RPBE+D3(0)": 1.93}, "top_over_the_free_atom_eV": {"r²SCAN+rVV10": 0.06, "HSE06+D3(BJ)": 0.18, "rev-vdW-DF2": 0.11, "RPBE+D3(0)": 0.19}, "deepest_minimum_over_half_a_molecule_of_H₂_eV": {"r²SCAN+rVV10": 0.29, "HSE06+D3(BJ)": 0.3, "rev-vdW-DF2": 0.38, "RPBE+D3(0)": 0.36}, "top_over_half_a_molecule_of_H₂_eV": {"r²SCAN+rVV10": 2.39, "HSE06+D3(BJ)": 2.44, "rev-vdW-DF2": 2.53, "RPBE+D3(0)": 2.47}, "deepest_minimum_over_an_adatom_on_the_perfect_sheet_eV": {"r²SCAN+rVV10": -1.18, "HSE06+D3(BJ)": -1.19, "rev-vdW-DF2": -1.09, "RPBE+D3(0)": -1.1}, "top_over_an_adatom_on_the_perfect_sheet_eV": {"r²SCAN+rVV10": 0.91, "HSE06+D3(BJ)": 0.95, "rev-vdW-DF2": 1.06, "RPBE+D3(0)": 1.02}}, "agreement": {"barrier_from_above": "The 4 functionals span 0.050 eV (2% of r²SCAN+rVV10's value), and agree on the sign.", "binding_energy": "The 4 functionals span 0.11 eV (5% of r²SCAN+rVV10's value), and agree on the sign.", "top_over_the_free_atom": "The 4 functionals span 0.13 eV (217% of r²SCAN+rVV10's value), and agree on the sign."}, "the_guest's_vibrations_per_cm": {"about": "Harmonic, and negative where imaginary. The sheet is held still, so the top's lowest, which is taken as the one along the path, can be real. Those under about 100, or 200 for H, are within the noise.", "at_the_landing_from_above": [1108, 1194, 2837], "at_the_top": [-304, 515, 518]}, "what_zero_point_energy_would_add_to_the_barrier_eV": -0.25, "landing_from_above": {"height_A": 0.87, "nearest_neighbours_A": {"C": [1.1]}, "moment_in_the_guest's_paw_sphere_muB": 0.02, "guest_bader_charge_e": 0.03, "largest_move_of_a_sheet_atom_A": 0.9, "cell_moment_muB": {"r²SCAN+rVV10": 1.0, "HSE06+D3(BJ)": 1.0, "rev-vdW-DF2": 0.99, "RPBE+D3(0)": 1.0}}, "top_of_the_path": {"height_A": 0.01, "nearest_neighbours_A": {"H": [1.81, 1.82, 1.82, 1.82, 1.82, 1.82]}, "moment_in_the_guest's_paw_sphere_muB": 0.37, "guest_bader_charge_e": 0.01, "largest_move_of_a_sheet_atom_A": 0.02, "cell_moment_muB": {"r²SCAN+rVV10": 1.0, "HSE06+D3(BJ)": 1.0, "rev-vdW-DF2": 0.92, "RPBE+D3(0)": 1.0}, "energy_of_deforming_the_sheet_alone_eV": 0.0}, "held_in_the_widest_channel": {"about": "In r²SCAN+rVV10 on the quicker settings, with the atom held at the height at which that is narrowest, and all else roughly relaxed on a spring. It needn't be a minimum or a saddle.", "over_the_free_atom_eV": 0.06}, "path": {"about": "From above to below, in r²SCAN+rVV10 on the quicker settings and the coarser mesh. Energies count from the landing from above, and the images' include the smearing's entropy. Images are only roughly relaxed, on springs, and can lie a few per cent over a saddle. Of two humps in a hop that mirror each other only one was climbed.", "steps": [{"minimum_eV": 0.0, "height_A": 0.87, "nearest_neighbours_A": {"C": [1.1]}}, {"hop": "climbed", "top_eV": 2.12, "images_height_A": [0.87, 0.89, 1.15, 1.8, 1.98, 1.95, 1.65, 1.36, 1.0, 0.63, 0.25, 0.01, -0.52, -0.9, -1.28, -1.67], "images_eV": [0.0, 0.17, 0.73, 1.95, 1.96, 1.97, 1.97, 1.97, 2.01, 2.06, 2.11, 2.12, 2.07, 2.01, 1.97, 1.95], "images_cell_moment_muB": [1.0, 1.0, 1.0, 1.0, 1.0, 1.0, 1.0, 1.0, 1.0, 1.0, 1.0, 1.0, 1.0, 1.0, 1.0, 1.0]}, {"minimum_eV": 1.95, "height_A": -1.67, "nearest_neighbours_A": {"H": [2.47, 2.47, 2.47, 2.47, 2.47, 2.48]}}, {"hop": "climbed", "top_eV": 1.96, "images_height_A": [-1.67, -1.71, -1.73, -1.88, -2.0, -2.17, -2.25, -2.33, -1.97, -2.37, -2.23, -2.16, -1.99, -1.66, -1.17, -1.01, -0.94, -0.87], "images_eV": [1.95, 1.96, 1.96, 1.97, 1.96, 1.97, 1.97, 1.98, 1.96, 1.98, 1.97, 1.97, 1.96, 1.94, 0.6, 0.13, 0.02, 0.0], "images_cell_moment_muB": [1.0, 1.0, 1.0, 1.0, 1.0, 1.0, 1.0, 1.0, 1.0, 1.0, 1.0, 1.0, 1.0, 1.0, 1.0, 1.0, 1.0, 1.0]}, {"minimum_eV": 0.0, "height_A": -0.87, "nearest_neighbours_A": {"C": [1.1]}}], "crosses_this_far_from_the_axis_A": 0.0}, "structures": {"about": "Cartesian positions in Å, from r²SCAN+rVV10, of the guest and then of 24 of the sheet's atoms about its way.", "cell": [[14.737, 0.0, 0.0], [-7.368, 12.762, 0.0], [0.0, 0.0, 14.0]], "empty": ["C -1.22 3.56 0.00", "C 0.00 2.89 0.00", "C 2.47 -2.83 0.00", "C 2.50 -1.45 0.00", "C 2.50 1.45 0.00", "C 3.69 0.72 0.00", "C 1.22 3.56 0.00", "C 2.47 2.83 0.00", "C 3.69 -0.72 0.00", "C -3.69 0.72 0.00", "C -2.47 -2.83 0.00", "C -1.22 -3.56 0.00", "C -3.69 -0.72 0.00", "C -2.50 -1.45 0.00", "C -2.50 1.45 0.00", "C -2.47 2.83 0.00", "C 0.00 -2.89 0.00", "C 1.22 -3.56 0.00", "H -1.57 -0.91 0.00", "H -1.57 0.91 0.00", "H 0.00 1.81 0.00", "H 1.57 0.91 0.00", "H 1.57 -0.91 0.00", "H 0.00 -1.81 0.00"], "landing_from_above": ["H -1.81 -1.05 0.89", "C -1.22 3.56 0.01", "C 0.00 2.89 0.01", "C 2.47 -2.83 0.01", "C 2.51 -1.45 0.01", "C 2.50 1.45 0.00", "C 3.69 0.72 0.01", "C 1.22 3.56 0.01", "C 2.47 2.83 0.01", "C 3.69 -0.72 0.01", "C -3.70 0.72 0.02", "C -2.45 -2.87 0.02", "C -1.23 -3.57 0.02", "C -3.71 -0.69 0.02", "C -2.40 -1.38 0.02", "C -2.50 1.44 0.02", "C -2.47 2.83 0.01", "C 0.00 -2.89 0.02", "C 1.22 -3.55 0.01", "H -1.81 -1.05 -0.85", "H -1.58 0.89 0.02", "H 0.00 1.82 0.01", "H 1.57 0.91 0.00", "H 1.57 -0.91 0.01", "H -0.01 -1.81 0.02"], "top_of_the_path": ["H 0.00 0.00 0.01", "C -1.22 3.56 0.00", "C 0.00 2.90 -0.01", "C 2.47 -2.83 0.00", "C 2.51 -1.45 -0.01", "C 2.51 1.45 -0.01", "C 3.69 0.72 -0.01", "C 1.22 3.56 -0.01", "C 2.47 2.83 -0.01", "C 3.69 -0.72 -0.01", "C -3.69 0.72 0.01", "C -2.47 -2.83 0.01", "C -1.22 -3.56 0.01", "C -3.69 -0.72 0.01", "C -2.51 -1.45 0.01", "C -2.51 1.45 0.00", "C -2.47 2.83 0.00", "C 0.00 -2.90 0.00", "C 1.22 -3.56 0.00", "H -1.58 -0.91 0.02", "H -1.57 0.91 0.00", "H 0.00 1.82 -0.01", "H 1.58 0.91 -0.02", "H 1.57 -0.91 -0.01", "H 0.00 -1.82 0.00"]}, "run_times": ["r²SCAN+rVV10 relaxations of the perfect sheet's unit in VASP, at eight lattice constants (2 atoms): 292 s on 8 vCPUs (AMD EPYC).", "r²SCAN+rVV10 relaxation in VASP, with any trials of other spin states, 6 runs (72 to 73 atoms): 612 to 1,810 s each on 16 vCPUs (AMD EPYC).", "a search for resting places and paths, by the learned potential PET-MAD-S 1.6 (73 atoms): 557 s on 8 vCPUs (Intel Xeon).", "r²SCAN+rVV10 relaxation of one image across its path, in VASP, 58 runs (73 atoms): 468 to 4,053 s each on 16 vCPUs (AMD EPYC, Intel Xeon).", "r²SCAN+rVV10 search for a saddle in VASP, with the guest's vibrations and any trials of other spin states there, 6 runs (73 atoms): 2,146 to 5,406 s each on 16 vCPUs (AMD EPYC, Intel Xeon).", "single points in VASP, with any trials of other spin states, by r²SCAN+rVV10, rev-vdW-DF2, RPBE+D3(0), 3 runs (72 to 73 atoms): 2,180 to 7,388 s each on 16 vCPUs (AMD EPYC).", "single points in VASP, with any trials of other spin states, by r²SCAN+rVV10, HSE06+D3(BJ), 3 runs (72 to 73 atoms): 1,112 to 2,576 s each on 32 vCPUs (AMD EPYC, Intel Xeon).", "single points in VASP, with any trials of other spin states, by r²SCAN+rVV10 (72 atoms): 528 s on 16 vCPUs (AMD EPYC).", "the guest's vibrations by finite differences, in r²SCAN+rVV10, in VASP (73 atoms): 1,341 s on 16 vCPUs (AMD EPYC).", "single points in VASP, with any trials of other spin states, by r²SCAN+rVV10, rev-vdW-DF2, RPBE+D3(0), 2 runs (1 to 2 atoms): 145 to 283 s each on 8 vCPUs (AMD EPYC, Intel Xeon).", "single points in VASP, with any trials of other spin states, by r²SCAN+rVV10, HSE06+D3(BJ), 2 runs (1 to 2 atoms): 103 to 165 s each on 8 vCPUs (AMD EPYC, Intel Xeon).", "single points in VASP, with any trials of other spin states, by r²SCAN+rVV10 (1 atoms): 94 s on 8 vCPUs (AMD EPYC).", "r²SCAN+rVV10 relaxation in VASP, with any trials of other spin states (2 atoms): 126 s on 8 vCPUs (AMD EPYC)."]}